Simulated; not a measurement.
{"formula": "K2Na4Be2O5", "space_group": "P4_2/mnm", "property": "point defect", "of": {"defect": "interstitial Na"}, "method": {"name": "HSE06 supercell at one k-point, with the atoms held where r²SCAN left them after a search in PBEsol, and corrected for its size", "program": "VASP 6.6.1, with our DFT code for the band gap and the permittivities, and pydefect 0.10.1 for the correction"}, "notes": ["Charges from +1 to −1 were calculated, in a supercell of 104 atoms whose images lie 11.8 Å apart. There, at one mean-value k-point, away from Γ, VASP relaxed six defect structures with PBEsol, and then, with r²SCAN, the best at each charge that the defect held. A relaxation stops, often at its first step in the second functional, once it is predicted to gain under 4 meV more in the first or 8 meV in the second, and that gain is counted. One that runs out of steps may have up to 50 meV left. The size correction (after Kumagai and Oba) uses a static permittivity of 6.4 to 7.3 by axis.", "Only its likeliest places were calculated, so a lower one may have been missed. Only the nearest neighbours are listed, so longer bonds may be left out.", "The remaining notes are on the crystal's structure and ground state.", "The gap in r²SCAN is typically 20 to 30% too narrow, by our tests."], "caution": "Some of these results are doubtful; see the notes after them.", "structure": {"cell": {"a": 5.923, "c": 9.948}, "sites": [["K", "4f", 0.32, 0.32, 0], ["Na", "4d", 0, 0.5, 0.25], ["Na", "4e", 0, 0, 0.2256], ["Be", "4g", 0.1873, 0.8127, 0], ["O", "2a", 0, 0, 0], ["O", "8j", 0.2257, 0.2257, 0.3619]], "relaxed_in": "r²SCAN", "starting_structure": "a calculated one from the Materials Project"}, "values": {"host_band_gap_eV": 4.14, "stable_charges": [1, 0], "transition_levels": [{"charges": "+1/0", "above_valence_band_eV": 4.0, "below_conduction_band_eV": 0.14, "kind": "shallow donor"}]}, "ground_state": {"method": "r²SCAN", "program": "our DFT code", "energy_above_hull_meV_per_atom": 0, "magnetic_order": "none"}, "notes_on_the_results": {"notes": ["VASP then ran HSE06 on two of the defect's structures and on the perfect cell, with the atoms held. Those are the states that were stable in r²SCAN or might become so, and the hybrid hasn't tested any other charge. The valence-band top is the perfect cell's highest level, moved by r²SCAN's step from its k-point to the true top, and the gap of 4.1 eV is HSE06's by our DFT code.", "As the Fermi level rises through the gap, the defect's charge goes from +1 to 0. (+1/0) is shallow: no deeper state of its electron was found, and a hydrogen-like model with a calculated band mass of 0.45 free-electron masses binds it by roughly 0.14 eV. No negative state was found to be stable in the gap.", "Counting from the valence-band top, the study from r²SCAN's energies, in the same gap, has (+1/0) shallow, about 0.14 eV from the conduction-band bottom by a hydrogen-like model.", "At a charge of +1, it has 2 Be at 2.25 Å, 4 O at 2.37 to 2.40 Å, 2 K at 2.56 to 2.59 Å and 2 Na at 2.71 to 2.75 Å.", "In HSE06 some of the charge is in a band at a charge of 0, so that state is left out.", "These further numbers aren't settled. A state at a charge of 0 isn't counted, since some of the charge is in a band. If it is counted, then by HSE06's own states, at +1 and 0, (+1/0) lies 0.03 eV below the conduction-band bottom. The energy of so spread an electron depends on the cell. At its one k-point, the perfect crystal's lowest empty level lies 0.41 eV above the conduction-band bottom, and the electron gains up to 0.09 eV by exchange with itself.", "A shallow level's depth isn't the hybrid's own, since the model takes its mass and permittivity from the study in r²SCAN. HSE06 often makes so wide a gap too narrow, by a few tenths of an eV or, in the widest, by over 2 eV, so levels may lie further from one edge or both than is given, and one just inside the true gap may be missed."], "on_the_method": {"known_error": "This sort of defect wasn't checked systematically, but donors' levels deeper than 0.1 eV were 0.3 eV from measured ones on average, and anion vacancies' 0.5 eV."}}, "run_times": {"this_property": ["Our DFT code, r²SCAN single point (26 atoms, 36 k-points): 16 s on 4 vCPUs (Intel Xeon).", "Our DFT code, HSE06 single point with band energies (26 atoms, 18 k-points, bands at 1 k-point): 33 s on 16 vCPUs (AMD EPYC).", "Our DFT code, r²SCAN single point with band energies (26 atoms, 75 k-points, bands at 4 k-points): 12 s on 4 vCPUs (Intel Xeon).", "Our DFT code, r²SCAN DFPT Γ-point phonons, permittivity and Born charges with their ground state (26 atoms, 36 k-points, further k-points of its own for the field's response): 37 s on 16 vCPUs (AMD EPYC).", "pydefect, finite-size charge corrections, 7 runs: 2 to 3 s each on 4 vCPUs (AMD EPYC), summing to 19 s.", "Its runs, timed or not, include those on the perfect crystal, and the semilocal search for the defect's structures."]}}